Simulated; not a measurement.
{"series": "Permittivity and gap: perovskite LaScO₃, as a (111) film under biaxial strain", "what_changes": "the strain", "about": "These values are gathered from the members' own records, and the series may have further members that aren't given here. A pair of members is compared in the methods that have both. The methods disagree on it if two put it in opposite orders, each by more than any stated margin, and it's otherwise too close to tell if one is within that margin. Signs are counted likewise. A percentage is null where the mean size is within the margin. Agreement between methods doesn't show that they're right.", "quantities": [{"quantity": "1000 over the static permittivity normal to the film", "methods_and_checks": ["DFT in VASP at 0 K, in small ordered cells, from structures that the learned potential PET-MAD proposed. Each functional has its own relaxations. A ferroelectric cell's permittivity is that of one frozen domain. So a dopant or strain that makes it more polar can lower it here, and yet raise it at room temperature, by bringing the Curie point nearer. No such permittivity has a check against measurements. Of the checks against measurements that bear on such cells, r²SCAN+rVV10 passed 2 and missed 1, as the members' records say."], "members": [{"member": "−2%", "r²SCAN+rVV10": 35.4, "PBEsol": 33.9, "LDA": 35.8}, {"member": "0%", "note": "Its own record lists a doubt.", "r²SCAN+rVV10": 33.7, "PBEsol": 32.0, "LDA": 34.0}, {"member": "+2%", "r²SCAN+rVV10": 32.3, "PBEsol": 30.0, "LDA": 32.1}], "agreement": {"margin": 0.5, "all methods": {"on_each_member's_sign": {"agree": 3, "disagree": 0}, "on_each_pair's_order": {"agree": 3, "disagree": 0}}, "PBEsol against r²SCAN+rVV10": {"on_each_member's_sign": {"agree": 3, "disagree": 0}, "on_each_pair's_order": {"agree": 3, "disagree": 0}, "mean_difference": -1.83, "mean_absolute_difference_as_percent_of_the_mean_size": 5.4, "mean_absolute_difference_in_changes_between_members_as_percent_of_their_mean_size": 25.8}, "LDA against r²SCAN+rVV10": {"on_each_member's_sign": {"agree": 3, "disagree": 0}, "on_each_pair's_order": {"agree": 3, "disagree": 0}, "mean_difference": 0.167, "mean_absolute_difference_as_percent_of_the_mean_size": 0.9, "mean_absolute_difference_in_changes_between_members_as_percent_of_their_mean_size": 19.4}}}, {"quantity": "1000 over the mean static permittivity", "methods_and_checks": ["DFT in VASP at 0 K, in small ordered cells, from structures that the learned potential PET-MAD proposed. Each functional has its own relaxations. A ferroelectric cell's permittivity is that of one frozen domain. So a dopant or strain that makes it more polar can lower it here, and yet raise it at room temperature, by bringing the Curie point nearer. No such permittivity has a check against measurements. Of the checks against measurements that bear on such cells, r²SCAN+rVV10 passed 2 and missed 1, as the members' records say."], "members": [{"member": "−2%", "r²SCAN+rVV10": 36.7, "PBEsol": 34.7, "LDA": 36.5}, {"member": "0%", "note": "Its own record lists a doubt.", "r²SCAN+rVV10": 32.9, "PBEsol": 30.8, "LDA": 33.0}, {"member": "+2%", "r²SCAN+rVV10": 31.3, "PBEsol": 29.4, "LDA": 31.3}], "agreement": {"margin": 0.5, "all methods": {"on_each_member's_sign": {"agree": 3, "disagree": 0}, "on_each_pair's_order": {"agree": 3, "disagree": 0}}, "PBEsol against r²SCAN+rVV10": {"on_each_member's_sign": {"agree": 3, "disagree": 0}, "on_each_pair's_order": {"agree": 3, "disagree": 0}, "mean_difference": -2.0, "mean_absolute_difference_as_percent_of_the_mean_size": 5.9, "mean_absolute_difference_in_changes_between_members_as_percent_of_their_mean_size": 3.7}, "LDA against r²SCAN+rVV10": {"on_each_member's_sign": {"agree": 3, "disagree": 0}, "on_each_pair's_order": {"agree": 3, "disagree": 0}, "mean_difference": -0.0333, "mean_absolute_difference_as_percent_of_the_mean_size": 0.3, "mean_absolute_difference_in_changes_between_members_as_percent_of_their_mean_size": 5.6}}}, {"quantity": "the permittivity between fields of ±1 MV/cm normal to the film", "methods_and_checks": ["DFT in VASP at 0 K, in small ordered cells, from structures that the learned potential PET-MAD proposed. Each functional has its own relaxations. For such cells it has no check against measurements."], "members": [{"member": "−2%", "r²SCAN+rVV10": 28.0, "PBEsol": 29.8, "LDA": 28.0}, {"member": "0%", "note": "Its own record lists a doubt.", "r²SCAN+rVV10": 29.6, "PBEsol": 31.4, "LDA": 29.5}, {"member": "+2%", "r²SCAN+rVV10": 30.9, "PBEsol": 33.3, "LDA": 31.2}], "agreement": {"margin": 0.9, "all methods": {"on_each_member's_sign": {"agree": 3, "disagree": 0}, "on_each_pair's_order": {"agree": 3, "disagree": 0}}, "PBEsol against r²SCAN+rVV10": {"on_each_member's_sign": {"agree": 3, "disagree": 0}, "on_each_pair's_order": {"agree": 3, "disagree": 0}, "mean_difference": 2.0, "mean_absolute_difference_as_percent_of_the_mean_size": 6.8, "mean_absolute_difference_in_changes_between_members_as_percent_of_their_mean_size": 20.7}, "LDA against r²SCAN+rVV10": {"on_each_member's_sign": {"agree": 3, "disagree": 0}, "on_each_pair's_order": {"agree": 3, "disagree": 0}, "mean_difference": 0.0667, "mean_absolute_difference_as_percent_of_the_mean_size": 0.5, "mean_absolute_difference_in_changes_between_members_as_percent_of_their_mean_size": 13.8}}}, {"quantity": "the gap, in eV", "methods_and_checks": ["DFT in VASP at 0 K, in small ordered cells, from structures that the learned potential PET-MAD proposed. Each functional has its own relaxations, but for the hybrids and any G₀W₀, which are on the r²SCAN+rVV10 structures. Of the checks against measurements that bear on such cells, HSE06 passed 1 and missed none, as the members' records say."], "members": [{"member": "−2%", "r²SCAN+rVV10": 4.49, "PBEsol": 3.9, "LDA": 3.86, "HSE06": 5.85, "dielectric-dependent hybrid": 6.03}, {"member": "0%", "note": "Its own record lists a doubt.", "r²SCAN+rVV10": 4.46, "PBEsol": 3.88, "LDA": 3.85, "HSE06": 5.82, "dielectric-dependent hybrid": 6.02}, {"member": "+2%", "r²SCAN+rVV10": 4.49, "PBEsol": 3.92, "LDA": 3.88, "HSE06": 5.86, "dielectric-dependent hybrid": 6.05}], "agreement": {"margin": 0.02, "all methods": {"on_each_member's_sign": {"agree": 3, "disagree": 0}, "on_each_pair's_order": {"agree": 1, "disagree": 0, "too_close_to_tell": 2}}, "PBEsol against r²SCAN+rVV10": {"on_each_member's_sign": {"agree": 3, "disagree": 0}, "on_each_pair's_order": {"agree": 1, "disagree": 0, "too_close_to_tell": 2}, "mean_difference": -0.58, "mean_absolute_difference_as_percent_of_the_mean_size": 12.9, "mean_absolute_difference_in_changes_between_members_as_percent_of_their_mean_size": 66.7}, "LDA against r²SCAN+rVV10": {"on_each_member's_sign": {"agree": 3, "disagree": 0}, "on_each_pair's_order": {"agree": 1, "disagree": 0, "too_close_to_tell": 2}, "mean_difference": -0.617, "mean_absolute_difference_as_percent_of_the_mean_size": 13.8, "mean_absolute_difference_in_changes_between_members_as_percent_of_their_mean_size": 66.7}, "HSE06 against r²SCAN+rVV10": {"on_each_member's_sign": {"agree": 3, "disagree": 0}, "on_each_pair's_order": {"agree": 2, "disagree": 0, "too_close_to_tell": 1}, "mean_difference": 1.36, "mean_absolute_difference_as_percent_of_the_mean_size": 30.4, "mean_absolute_difference_in_changes_between_members_as_percent_of_their_mean_size": 33.3}, "dielectric-dependent hybrid against r²SCAN+rVV10": {"on_each_member's_sign": {"agree": 3, "disagree": 0}, "on_each_pair's_order": {"agree": 1, "disagree": 0, "too_close_to_tell": 2}, "mean_difference": 1.55, "mean_absolute_difference_as_percent_of_the_mean_size": 34.7, "mean_absolute_difference_in_changes_between_members_as_percent_of_their_mean_size": 66.7}}}]}